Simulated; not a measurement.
{"formula": "Hg5O4Cl2", "space_group": "Ibam", "property": "surface energy and band edges", "of": {"face": "(0 1 0)", "termination": "Hg, with HgO2 at 0.15 Å beneath it as cut"}, "method": {"name": "r²SCAN on a slab, with HSE06 for the band edges that are marked so", "program": "dft", "known_error": "In our tests on ten faces, ionisation energies were on average 0.4 eV off in HSE06 and 0.8 in r²SCAN, and up to 1.1 and 1.7 too low (MgO), and seven faces' affinities 0.3 and 0.4 eV off on average, and up to 0.9 and 1.2; the surface energy is untested."}, "notes": ["The cut breaks 5.6 Hg–Cl (2.96 Å) bonds per nm², besides 11.1 Hg–O (2.77 Å) contacts, for the two new faces together.", "The slab is bare and stoichiometric. A learned potential (PET-OMat) chose its cut and starting positions, from which r²SCAN relaxed it, with its middle held. A reconstruction may have been missed.", "The values leave out spin–orbit coupling."], "values": {"surface_energy_J_per_m2": 0.23, "ionisation_energy_eV": 6.19, "electron_affinity_eV": 5.6, "ionisation_energy_hse06_eV": 6.67, "electron_affinity_hse06_eV": 5.26, "gap_at_face_eV": 0.59, "tensile_surface_stress_averaged_over_directions_N_per_m": 0.0, "outer_atoms_move_out_from_slab_middle_A": {"Hg": -0.22}}, "structure": {"cell": {"a": 6.153, "b": 11.782, "c": 11.668}, "sites": [["Hg", "4a", 0, 0, 0.25], ["Hg", "8g", 0, 0.3431, 0.25], ["Hg", "8j", 0.2135, 0.1418, 0], ["O", "16k", 0.2003, 0.1458, 0.1767], ["Cl", "8j", 0.2307, 0.3933, 0]], "relaxed_in": "r²SCAN", "starting_structure": "a measured one from the Crystallography Open Database", "slab": {"atoms": 66, "thickness_A": 17.7, "surface_cell": {"a": 6.15, "b": 11.67, "gamma": 90.0}}}, "ground_state": {"method": "r²SCAN", "program": "dft", "energy_above_hull_meV_per_atom": 0, "magnetic_order": "none"}, "notes_on_the_results": {"notes": ["Another cut of this face gives 0.35 J/m².", "The remaining notes are on the crystal's structure and ground state.", "At its size, the gap in r²SCAN is typically 20 to 40% too narrow, by our tests, and can be under half the real one."]}, "run_times": {"this_property": ["The learned potential PET-OMat, first guess at the structure, which DFT may not use (22 atoms): 15 s on 4 vCPUs (AMD EPYC).", "The learned potential PET-OMat, screening and relaxations of candidate slabs, 3 runs (at most 128 atoms): from 2.9 min (1 face) to 8.1 min (12 faces) on 16 vCPUs (AMD EPYC), summing to 15 min.", "r²SCAN relaxation in a fixed cell, 10 runs (cell with vacuum): from 39 s (66 atoms, 8 k-points, 5 steps) to 3.5 min (132 atoms, 4 k-points, 6 steps) on 16 vCPUs (Intel Xeon), summing to 17 min.", "r²SCAN single point, 15 runs: from 21 s (44 atoms, 6 k-points, cell with vacuum) to 4.8 min (132 atoms, 9 k-points, cell with vacuum) on 16 vCPUs, summing to 19 min.", "r²SCAN single point, 3 runs: from 48 s (44 atoms, 6 k-points, cell with vacuum) to 58 s (22 atoms, 99 k-points) on 4 vCPUs (Intel Xeon), summing to 2.7 min.", "r²SCAN single point with band energies, 5 runs (cell with vacuum): from 88 s (66 atoms, 15 k-points, bands at 14 k-points) to 5.0 min (132 atoms, 9 k-points, bands at 10 k-points) on 16 vCPUs, summing to 14 min.", "r²SCAN single point with band energies (22 atoms, 45 k-points, bands at 1 k-point): 27 s on 4 vCPUs (Intel Xeon).", "HSE06 single point with band energies (22 atoms, 45 k-points, bands at 2 k-points): 60 s on 16 vCPUs (Intel Xeon).", "HSE06 single point, 5 runs (cell with vacuum): from 1.8 min (44 atoms, 4 k-points) to 9.2 min (88 atoms, 4 k-points) on 16 vCPUs (Intel Xeon), summing to 24 min.", "Together these used 24 vCPU-hours.", "These runs were for 5 cuts of its faces together."]}}